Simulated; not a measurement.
{"formula": "Nd4B4O11F2", "space_group": "C2/c", "property": "dielectric response", "method": {"name": "r²SCAN perturbation theory, at 0 K", "program": "our DFT code", "known_error": "In our tests against measurements, in r²SCAN, electronic permittivities of main-group and closed-shell compounds were typically 4% too high (65 crystals), and static ones under 20 were 4% off (85, mostly measured at room temperature); in oxides with 4f in the core, three electronic ones were within 7% and four static ones under 30 were 1 to 22% off."}, "notes": ["The indices and the reflectance, at normal incidence, hold well below the gap and above the vibrations, and the polarisability is by Clausius and Mossotti's relation. A single permittivity is a mean over directions, and the single index and the reflectance follow from the mean electronic permittivity. The principal indices are listed lowest first, and the birefringence is their spread.", "Tensors have x along a and y in the plane of a and b, and a Born tensor is that of the atom at its site's listed position, with a row for each direction of the field. An element's sites are numbered in the structure's order.", "The listed frequencies are harmonic, at Γ and transverse, with each degenerate set given once. Stability away from Γ wasn't calculated.", "The remaining notes are on the crystal's structure and ground state.", "Nd is calculated as trivalent, with its 4f electrons held in the core, so their moment and levels are left out. Its PAW file is pslibrary's, regenerated with an added f projector that was set by agreement with VASP.", "The gap in r²SCAN is usually too narrow, but the 4f levels that are left out, above all Pr's and Tb's, can really lie inside a wide gap, and make the real one narrower still."], "values": {"static_permittivity": 14.4, "electronic_permittivity": 3.56, "ionic_permittivity": 10.9, "refractive_index": 1.89, "principal_refractive_indices": [1.868, 1.882, 1.912], "birefringence": 0.043, "reflectance_below_the_gap": 0.094, "electronic_polarisability_Å3_per_formula_unit": 25.1, "static_permittivity_tensor": [[15.8, 0, 0.9], [0, 12.2, 0], [0.9, 0, 15.2]], "electronic_permittivity_tensor": [[3.49, 0, -0.02], [0, 3.54, 0], [-0.02, 0, 3.65]], "born_charges_e": [{"site": "Nd1", "mean": 4.03, "tensor": [[3.81, 0.04, -0.04], [0.04, 3.96, -0.01], [-0.08, -0.04, 4.33]]}, {"site": "Nd2", "mean": 3.96, "tensor": [[4.34, -0.13, 0.01], [-0.2, 3.73, 0.03], [0.01, 0.03, 3.81]]}, {"site": "B1", "mean": 2.54, "tensor": [[2.48, -0.06, 0.04], [0.08, 2.85, -0.1], [0.06, 0.05, 2.28]]}, {"site": "B2", "mean": 2.29, "tensor": [[1.06, 0.27, -0.33], [0.21, 2.72, 0.12], [-0.35, 0.08, 3.09]]}, {"site": "O1", "mean": -2.13, "tensor": [[-2.69, 0, 0.23], [0, -1.87, 0], [0.28, 0, -1.82]]}, {"site": "O2", "mean": -2.05, "tensor": [[-1.64, -0.19, -0.05], [-0.21, -2.36, 0.15], [-0.11, 0.18, -2.16]]}, {"site": "O3", "mean": -1.99, "tensor": [[-1.44, 0.04, 0.07], [-0.02, -1.88, 0.43], [0.01, 0.38, -2.66]]}, {"site": "O4", "mean": -2.11, "tensor": [[-1.75, 0.1, 0.23], [0.08, -2.63, 0.2], [0.2, 0.23, -1.95]]}, {"site": "O5", "mean": -2.04, "tensor": [[-1.68, 0.04, 0.33], [0.02, -1.99, -0.39], [0.4, -0.44, -2.45]]}, {"site": "O6", "mean": -2.12, "tensor": [[-2.28, 0.18, -0.28], [0.17, -1.93, -0.2], [-0.26, -0.16, -2.16]]}, {"site": "F", "mean": -1.43, "tensor": [[-1.56, 0.01, -0.08], [0, -1.53, 0], [-0.04, 0.03, -1.21]]}], "infrared_active_frequencies_cm-1": [68, 79, 93, 119, 123, 128, 141, 153, 158, 170, 188, 191, 199, 206, 230, 232, 234, 241, 254, 261, 275, 288, 311, 319, 319, 329, 335, 340, 356, 373, 386, 406, 418, 445, 445, 459, 518, 581, 615, 630, 653, 657, 680, 683, 698, 699, 725, 742, 811, 875, 880, 947, 964, 996, 1075, 1099, 1262, 1266, 1327, 1383], "permittivity_that_each_adds": [0.01, 0.49, 1.38, 0.26, 0.0, 0.13, 0.0, 1.58, 0.18, 0.77, 0.06, 1.14, 0.03, 0.86, 0.55, 0.5, 0.28, 0.18, 0.58, 0.07, 0.25, 0.14, 0.03, 0.0, 0.02, 0.12, 0.04, 0.0, 0.0, 0.03, 0.0, 0.01, 0.02, 0.0, 0.01, 0.02, 0.01, 0.02, 0.0, 0.06, 0.0, 0.03, 0.0, 0.05, 0.0, 0.11, 0.17, 0.01, 0.0, 0.18, 0.08, 0.0, 0.0, 0.0, 0.0, 0.11, 0.01, 0.13, 0.09, 0.0], "other_optical_frequencies_cm-1": [69, 78, 87, 91, 95, 114, 118, 124, 136, 140, 161, 162, 181, 183, 196, 216, 218, 235, 238, 247, 248, 269, 275, 279, 286, 294, 301, 325, 328, 329, 352, 360, 372, 383, 400, 410, 426, 443, 444, 515, 587, 608, 634, 646, 653, 670, 686, 731, 760, 764, 770, 797, 876, 924, 956, 970, 999, 1076, 1098, 1255, 1256, 1290, 1291], "highest_polar_longitudinal_frequency_cm-1": 1392}, "structure": {"cell": {"a": 13.885, "b": 4.706, "c": 13.971, "beta": 91.07}, "sites": [["Nd", "8f", 0.0583, 0.0262, 0.3707], ["Nd", "8f", 0.2211, 0.0228, 0.1283], ["B", "8f", 0.0925, 0.4818, 0.215], ["B", "8f", 0.0944, 0.4503, 0.5271], ["O", "4e", 0, 0.358, 0.25], ["O", "8f", 0.0804, 0.164, 0.5371], ["O", "8f", 0.0876, 0.376, 0.1073], ["O", "8f", 0.0997, 0.2206, 0.7253], ["O", "8f", 0.1125, 0.444, 0.9383], ["O", "8f", 0.171, 0.3192, 0.2574], ["F", "8f", 0.23, 0.0217, 0.4244]], "relaxed_in": "r²SCAN", "starting_structure": "a calculated one from the Materials Project"}, "ground_state": {"method": "r²SCAN", "program": "our DFT code", "energy_above_hull_meV_per_atom": 0, "magnetic_order_without_4f_moments": "none"}, "notes_on_the_results": {"notes": ["Of the 10.9 that the ions add to the mean permittivity, 1.58 comes from the vibration at 153 cm⁻¹ (kinetic energy 43% F, 32% Nd and 23% O), 1.38 from that at 93 cm⁻¹ (63% Nd and 24% O) and 1.14 from that at 191 cm⁻¹ (44% F, 35% O and 18% Nd). The lowest vibration that adds 0.1 or more is at 79 cm⁻¹ (78% Nd and 15% O), and adds 0.49. The polar vibrations' mean frequency, weighted by what each adds and taken over inverse squares, is 153 cm⁻¹.", "The lowest optical vibration's kinetic energy is 86% Nd, and the highest one's 72% B and 28% O.", "The structure's symmetry forbids piezoelectricity."]}, "run_times": {"this_property": ["Our DFT code, r²SCAN DFPT Γ-point phonons, permittivity and Born charges with their ground state (42 atoms, 24 k-points): 31 min on 16 vCPUs (Intel Xeon)."]}}